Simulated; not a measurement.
{"formula": "SrAu2Al2", "space_group": "I4/mmm", "property": "Mössbauer parameters", "of": {"nucleus": "197Au"}, "method": {"name": "r²SCAN", "program": "dft", "known_error": "Those of linear gold(I) were 11 to 38% too small, and those of square-planar gold(III) up to 1.9 mm/s off, most of all where the measured one is near zero."}, "notes": ["Spin–orbit coupling is left out, which can move the gradients at and beside Au. In our tests it moved some heavy elements' by next to nothing, and Bi's in Bi₂Se₃ by over half.", "The line was fitted to shifts from −1.47 to +2.45 mm/s, so one outside that range may be further off."], "caution": "The crystal's structure or ground state is in some doubt; see the notes after the results.", "structure": {"cell": {"a": 4.591, "c": 10.326}, "sites": [["Sr", "2a", 0, 0, 0], ["Au", "4d", 0, 0.5, 0.25], ["Al", "4e", 0, 0, 0.3677]], "relaxed_in": "r²SCAN", "starting_structure": "a calculated one from the Open Quantum Materials Database"}, "values": {"sites": {"Au": {"isomer_shift_mm_per_s": null, "quadrupole_splitting_mm_per_s": 0.04, "Vzz_1e21_V_per_m2": 0.38, "asymmetry": 0, "Vzz_axis": "along c"}}}, "ground_state": {"method": "r²SCAN", "program": "dft", "energy_above_hull_meV_per_atom": 88, "magnetic_order": "none"}, "notes_on_the_results": {"notes": ["The parameters are for atoms at rest. Velocities are for the γ ray of 77.3 keV. The splitting has the sign of eQVzz, for the ground level's tabulated quadrupole moment Q of +547 mb (Stone, IAEA, INDC(NDS)-0833, 2021).", "At Au the isomer shift comes out as +4.56 mm/s.", "At Au, a coarser mesh of k-points changes the quadrupole splitting by 0.01 mm/s.", "By Löwdin's projections in the DFT code, Au's d orbitals hold 9.61 electrons, and dxy + dx²−y² − (dxz + dyz)/2 − dz² is −0.01, with z along the axis of Vzz. These counts move charge from anions to cations, so they compare only between sites with like neighbours, and to about 0.03 electron. A positive imbalance makes Vzz more positive, but uneven p orbitals, which aren't counted, often outweigh it.", "The isomer shift is against a source in Pt, from the density at the nucleus by a straight line that is fitted to the measured shifts of 12 sites. It misses those by nearly a fifth of their range, so the shift isn't given as a value.", "The remaining notes are on the crystal's structure and ground state.", "The crystal lies 88 meV per atom above another structure of this formula, one from OQMD in space group I4/mmm too but with its atoms arranged differently.", "Another structure of this formula, one from the Materials Project in space group P4/nmm, lies 80 meV per atom below the crystal."]}, "run_times": {"this_property": ["r²SCAN single point with electric field gradients (5 atoms, 3,888 k-points): 22 s on 4 vCPUs (Intel Xeon).", "r²SCAN single point with electric field gradients on a coarser k-mesh as a check (5 atoms, 2,025 k-points): 12 s on 4 vCPUs (Intel Xeon).", "r²SCAN single point (5 atoms, 864 k-points): 11 s on 4 vCPUs (AMD EPYC).", "Together these used 3.0 vCPU-minutes."]}}